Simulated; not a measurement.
{"material": "amorphous SiO₂/largely crystalline HfO₂ with an oxide layer of Al, at 3.6×10¹⁴ cations/cm²", "family": "thinner and thicker dipole layers between amorphous silica and largely crystalline hafnia", "design": {"dopant": "Al", "codopant": null, "share": 50, "cations": 4}, "added_cations_1e14_per_cm2": {"Al": 3.63}, "method": "Learned potentials made this structure. NEP89 quenched the two films, and PET-MAD relaxed them, and then, with every mass set to 25 u, melted the middle of the stack at 5000 K, held it at 3200 K for 4.5 ps, cooled it to 1400 K in 9 ps and then to 100 K, and relaxed it. r²SCAN at 500 eV (PAW, Γ point, dipole correction) then relaxed it for up to 12 steps, towards 0.12 eV/Å. Atoms tagged 0 stayed where the potentials put them, and those tagged 2 moved as one body. The undoped stacks' and crystalline oxides' values were calculated beforehand in the DFT code, with the same PAW files. A threshold shift is the vacuum step of a blank, which is the same stack with a layer of HfO₂, less this stack's. The blank's layer has as many cations as this one. What HSE06 adds to the blank is taken from a blank with eight. No cell was tested for whether bonds still join the silica to the hafnia.", "check_against_measurements": "At this dose the method failed its check. With La, Al and Y, mean shifts from the blank were 0.165 V off, where predicting no shift gives 0.166, though the three came out in the measured order. From the stack with no layer, which wasn't the check's zero, they were 0.05 V off. The measured values were interpolated or scaled from other doses, and the other elements and quantities are unchecked at this one. Measured with Al alone, in other stacks: +40 mV for each 10¹⁴/cm² (Suarez-Segovia et al., IEEE Electron Device Letters), and +0.12 V for 0.56 nm of its oxide (Zheng et al., IEEE Transactions on Electron Devices, 2022).", "limits": "There is no silicon channel, gate metal or fixed charge, and the layer was put at the interface by hand. The potentials have no explicit long-range electrostatics. PET-MAD's energies favour large dipoles more than r²SCAN's do, so it probably exaggerates differences between layers. The slab's free faces can set its gap. The melt's height is fixed by an assumed volume for each oxide, which the added thickness mostly repeats.", "note": "This is one small glass. Its step scatters from glass to glass by 0.6 to 1.2 V, depending on the layer, so only the mean of many is a prediction. A state's shares are as the DFT code divides it among the atoms, and another division would give other shares.", "zero_of_the_shifts": "The blank only adds HfO₂ to HfO₂, which should shift nothing, yet its vacuum step lies 0.21 ± 0.05 V from that of the stack with no layer, for an unknown cause. So the zero of these shifts is unsure by about that much, and those from the blank were mostly more negative than the measured ones.", "threshold_shift_of_all_cells_V": {"mean": 0.254, "standard_error": 0.081, "cells": 128, "mean_from_the_stack_with_no_layer": 0.468}, "r2SCAN": {"vacuum_step_hafnia_less_silica_eV": -1.488, "slab_gap_eV": 4.42, "highest_filled_state_shares": {"Si": 0.01, "O": 0.95, "Hf": 0.04, "Al": 0.01}, "lowest_empty_state_shares": {"Si": 0.0, "O": 0.45, "Hf": 0.55, "Al": 0.01}, "threshold_shift_V": -0.225, "largest_force_left_eV_per_angstrom": 0.1, "dopants": {"Al": {"effective_coordination_number": 3.9, "oxygen_bond_angstrom": 1.763, "share_of_its_oxygens_on_Si": 0.31, "share_of_its_oxygens_on_Hf": 0.81}}, "Si_O_Si_bridges": 43, "oxygens_on_one_Si": 10, "O_O_bonds": 0}, "structure_from_the_learned_potentials": {"cell_angstrom": [10.5, 10.5, 28.0], "elements": "Si O Si O O O O Si Si Si O Si Si O O O O O Si O O O Si Si O O Si O O Si Si O Si O O O O O Si O O Si O O O O O Si Si O O O O Si Si O O O O O O Si Si O O O O Si O Si O O O Hf Hf O Hf Hf O Hf Hf O O O O O O O O O Hf Hf Hf O O O O O O O Hf Hf Hf Hf O O O O Hf O O O Hf O O Hf O O O O O Hf O O O O O Hf O O O O Hf O Hf Hf Hf Hf O O O O O Hf Al O Al O O Al Al O O O", "tags": "1111100100001101100111010101011000010011100001010010110000011100101110112221112112112111112221111212111212121111121222121121221211121111121112211111111111", "positions_angstrom": [[6.452, 6.941, 9.788], [0.023, 0.119, 12.255], [0.605, 3.361, 10.549], [3.592, 0.915, 12.365], [7.399, 0.474, 10.102], [4.228, 0.771, 6.143], [3.615, 0.023, 8.497], [0.557, 6.151, 10.216], [8.544, 1.323, 6.259], [1.654, 8.799, 6.763], [7.317, 7.693, 6.24], [6.32, 3.353, 6.295], [6.903, 6.192, 12.679], [6.876, 3.433, 10.371], [10.498, 6.438, 8.684], [7.169, 6.302, 11.097], [10.321, 8.149, 13.783], [3.289, 8.769, 6.594], [4.272, 9.977, 7.112], [6.723, 8.5, 10.0], [3.323, 1.342, 14.843], [6.066, 7.31, 13.412], [1.027, 1.058, 5.974], [5.617, 3.053, 9.378], [3.034, 5.487, 8.16], [4.875, 1.78, 10.081], [7.544, 6.204, 6.883], [10.406, 7.115, 11.395], [8.376, 9.32, 8.123], [4.98, 1.156, 11.567], [6.99, 3.354, 12.017], [3.107, 3.1, 7.269], [0.102, 6.146, 7.104], [7.594, 2.522, 5.71], [7.888, 10.376, 5.843], [10.112, 2.101, 10.337], [9.104, 5.886, 6.576], [1.35, 9.315, 8.305], [3.486, 0.094, 13.762], [9.841, 10.177, 9.821], [10.305, 4.766, 10.611], [2.081, 4.222, 7.804], [1.308, 1.248, 7.58], [0.946, 4.78, 6.797], [2.177, 1.953, 5.196], [1.127, 3.119, 12.07], [8.712, 1.345, 7.903], [6.969, 9.696, 11.043], [7.343, 9.203, 6.843], [6.665, 4.953, 6.302], [5.973, 2.13, 12.465], [1.139, 9.95, 5.716], [5.531, 10.144, 11.575], [3.656, 5.647, 9.62], [8.544, 0.18, 9.027], [5.803, 9.532, 7.235], [6.145, 2.661, 7.773], [0.892, 7.412, 6.455], [7.179, 6.339, 8.462], [8.43, 6.319, 13.476], [1.55, 3.583, 9.226], [0.191, 0.634, 10.777], [2.012, 0.276, 8.691], [4.918, 3.121, 5.458], [2.23, 6.062, 10.431], [10.025, 1.533, 5.614], [1.732, 0.639, 10.224], [10.07, 6.754, 12.952], [4.532, 4.254, 9.71], [3.613, 2.255, 5.969], [4.817, 6.768, 9.801], [8.001, 9.452, 12.241], [2.102, 9.741, 20.955], [9.108, 8.07, 22.085], [0.369, 5.633, 20.477], [0.359, 3.562, 19.973], [9.05, 2.766, 19.895], [7.649, 3.365, 16.931], [9.117, 4.644, 20.983], [10.235, 3.456, 13.525], [9.258, 7.348, 18.143], [7.358, 6.825, 22.213], [4.109, 3.863, 15.608], [8.62, 9.092, 17.475], [5.606, 1.678, 21.66], [0.385, 6.012, 18.507], [0.463, 8.624, 18.365], [4.062, 6.142, 18.411], [2.125, 5.67, 16.755], [7.305, 1.41, 19.749], [3.849, 0.342, 21.492], [7.35, 0.342, 21.504], [5.605, 8.078, 22.079], [3.755, 8.716, 18.31], [3.868, 3.72, 19.458], [8.509, 3.243, 12.524], [7.469, 9.728, 14.85], [3.86, 9.264, 22.795], [8.616, 1.142, 17.399], [9.108, 1.674, 21.675], [0.382, 4.508, 16.74], [9.229, 10.15, 13.701], [2.137, 7.46, 17.938], [3.868, 5.637, 20.476], [1.897, 3.381, 17.864], [2.107, 1.678, 21.657], [7.384, 6.539, 18.544], [2.097, 7.171, 20.279], [5.653, 7.618, 18.12], [4.018, 1.044, 19.511], [9.556, 6.387, 16.358], [5.074, 0.472, 16.841], [2.088, 2.778, 19.88], [5.619, 4.65, 20.972], [6.968, 1.944, 15.606], [0.347, 0.34, 21.502], [5.599, 7.17, 20.273], [3.858, 6.823, 22.216], [1.08, 3.246, 15.235], [0.354, 9.26, 22.804], [1.998, 9.977, 14.012], [7.167, 10.381, 16.775], [7.348, 9.263, 22.804], [5.546, 2.997, 17.627], [2.118, 4.648, 20.974], [0.359, 6.819, 22.222], [7.351, 3.848, 19.244], [7.373, 5.634, 20.475], [0.167, 1.051, 19.554], [10.408, 9.966, 15.538], [9.91, 1.528, 14.244], [5.607, 9.743, 20.943], [5.016, 2.148, 15.733], [6.394, 4.664, 12.843], [1.238, 1.239, 15.234], [10.267, 10.473, 17.81], [5.695, 2.752, 19.856], [2.104, 8.073, 22.084], [4.686, 9.658, 14.155], [6.209, 9.524, 18.465], [7.006, 5.043, 16.136], [9.111, 7.167, 20.277], [9.102, 9.737, 20.958], [3.556, 4.399, 17.366], [4.561, 10.274, 18.372], [5.978, 8.062, 16.228], [6.013, 8.624, 14.555], [1.385, 0.853, 17.104], [9.189, 4.056, 15.334], [8.392, 5.63, 15.271], [1.07, 8.757, 14.921], [0.292, 5.478, 13.55], [9.464, 3.594, 17.879], [2.04, 8.136, 16.134]]}, "structure_after_r2SCAN": {"cell_angstrom": [10.5, 10.5, 28.0], "elements": "Si O Si O O O O Si Si Si O Si Si O O O O O Si O O O Si Si O O Si O O Si Si O Si O O O O O Si O O Si O O O O O Si Si O O O O Si Si O O O O O O Si Si O O O O Si O Si O O O Hf Hf O Hf Hf O Hf Hf O O O O O O O O O Hf Hf Hf O O O O O O O Hf Hf Hf Hf O O O O Hf O O O Hf O O Hf O O O O O Hf O O O O O Hf O O O O Hf O Hf Hf Hf Hf O O O O O Hf Al O Al O O Al Al O O O", "tags": "1111100100001101100111010101011000010011100001010010110000011100101110112221112112112111112221111212111212121111121222121121221211121111121112211111111111", "positions_angstrom": [[6.45, 6.959, 9.775], [0.032, 0.162, 12.229], [0.606, 3.395, 10.546], [3.599, 0.982, 12.311], [7.411, 0.486, 10.104], [4.228, 0.771, 6.143], [3.615, 0.023, 8.497], [0.556, 6.175, 10.212], [8.544, 1.323, 6.259], [1.654, 8.799, 6.763], [7.317, 7.693, 6.24], [6.32, 3.353, 6.295], [6.903, 6.266, 12.653], [6.864, 3.493, 10.346], [10.498, 6.438, 8.684], [7.204, 6.355, 11.078], [10.322, 8.241, 13.745], [3.289, 8.769, 6.594], [4.272, 9.977, 7.112], [6.668, 8.529, 9.98], [3.35, 1.459, 14.775], [6.063, 7.396, 13.365], [1.027, 1.058, 5.974], [5.616, 3.07, 9.362], [3.034, 5.487, 8.16], [4.914, 1.774, 10.048], [7.544, 6.204, 6.883], [10.408, 7.171, 11.36], [8.376, 9.32, 8.123], [5.004, 1.198, 11.548], [6.975, 3.433, 11.988], [3.107, 3.1, 7.269], [0.102, 6.146, 7.104], [7.594, 2.522, 5.71], [7.888, 10.376, 5.843], [10.113, 2.137, 10.335], [9.104, 5.886, 6.576], [1.35, 9.315, 8.305], [3.5, 0.189, 13.722], [9.857, 10.203, 9.802], [10.299, 4.796, 10.619], [2.081, 4.222, 7.804], [1.308, 1.248, 7.58], [0.946, 4.78, 6.797], [2.177, 1.953, 5.196], [1.139, 3.168, 12.062], [8.712, 1.345, 7.903], [6.973, 9.706, 11.033], [7.343, 9.203, 6.843], [6.665, 4.953, 6.302], [5.972, 2.199, 12.446], [1.139, 9.95, 5.716], [5.564, 10.191, 11.609], [3.648, 5.64, 9.624], [8.544, 0.18, 9.027], [5.803, 9.532, 7.235], [6.145, 2.661, 7.773], [0.892, 7.412, 6.455], [7.179, 6.339, 8.462], [8.433, 6.413, 13.441], [1.543, 3.6, 9.222], [0.201, 0.67, 10.751], [2.012, 0.276, 8.691], [4.918, 3.121, 5.458], [2.226, 6.068, 10.43], [10.025, 1.533, 5.614], [1.741, 0.666, 10.215], [10.071, 6.844, 12.919], [4.498, 4.234, 9.714], [3.613, 2.255, 5.969], [4.823, 6.746, 9.805], [8.029, 9.443, 12.206], [2.168, 9.935, 20.87], [9.174, 8.264, 22.0], [0.435, 5.827, 20.392], [0.426, 3.761, 19.898], [9.126, 2.958, 19.817], [7.703, 3.484, 16.862], [9.184, 4.838, 20.897], [10.224, 3.553, 13.474], [9.308, 7.518, 18.048], [7.425, 7.019, 22.128], [4.155, 4.011, 15.533], [8.642, 9.258, 17.408], [5.672, 1.871, 21.574], [0.439, 6.182, 18.422], [0.505, 8.794, 18.282], [4.124, 6.325, 18.322], [2.175, 5.815, 16.679], [7.375, 1.595, 19.665], [3.915, 0.536, 21.407], [7.416, 0.535, 21.418], [5.672, 8.272, 21.993], [3.79, 8.891, 18.238], [3.934, 3.913, 19.379], [8.493, 3.334, 12.49], [7.469, 9.849, 14.782], [3.927, 9.458, 22.71], [8.644, 1.312, 17.306], [9.175, 1.868, 21.59], [0.44, 4.643, 16.652], [9.233, 10.236, 13.656], [2.186, 7.625, 17.857], [3.935, 5.83, 20.39], [1.963, 3.533, 17.783], [2.174, 1.872, 21.572], [7.443, 6.717, 18.466], [2.163, 7.365, 20.193], [5.701, 7.786, 18.05], [4.072, 1.216, 19.425], [9.599, 6.537, 16.277], [5.098, 0.626, 16.748], [2.152, 2.974, 19.804], [5.685, 4.844, 20.887], [7.002, 2.084, 15.508], [0.414, 0.534, 21.417], [5.665, 7.364, 20.188], [3.924, 7.017, 22.131], [1.099, 3.357, 15.166], [0.42, 9.454, 22.718], [2.015, 10.079, 13.951], [7.191, 10.54, 16.696], [7.414, 9.456, 22.719], [5.606, 3.123, 17.551], [2.184, 4.842, 20.889], [0.425, 7.013, 22.137], [7.413, 4.031, 19.164], [7.44, 5.828, 20.39], [0.216, 1.235, 19.467], [10.432, 10.081, 15.482], [9.926, 1.629, 14.178], [5.673, 9.936, 20.858], [5.056, 2.297, 15.637], [6.376, 4.743, 12.812], [1.27, 1.357, 15.151], [10.294, 10.637, 17.736], [5.761, 2.937, 19.767], [2.171, 8.267, 21.999], [4.694, 9.76, 14.138], [6.238, 9.701, 18.382], [7.043, 5.168, 16.085], [9.177, 7.36, 20.192], [9.168, 9.931, 20.873], [3.612, 4.571, 17.28], [4.591, 10.445, 18.279], [6.02, 8.177, 16.16], [6.031, 8.727, 14.492], [1.407, 1.008, 17.021], [9.213, 4.18, 15.279], [8.424, 5.757, 15.231], [1.082, 8.871, 14.853], [0.299, 5.58, 13.532], [9.531, 3.74, 17.802], [2.071, 8.278, 16.059]]}, "run_times": ["melt and quench of 2 cells with the learned potential PET-MAD, 64 runs (154 atoms): 1,910 to 7,190 s each on 4 vCPUs (AMD EPYC, Intel Xeon).", "r²SCAN relaxation, 128 runs (154 atoms): 103 to 840 s each on 16 vCPUs (AMD EPYC, Intel Xeon).", "HSE06 single point, 4 runs (154 atoms): 361 to 595 s each on 16 vCPUs (AMD EPYC)."]}